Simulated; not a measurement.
{"formula": "NiRhPd14", "space_group": "Amm2", "property": "magnetocrystalline anisotropy and orbital moments", "method": {"name": "r²SCAN with spin–orbit coupling, in the projected form, by second variation, summed by tetrahedra, without the spins' canting", "program": "dft", "known_error": "On 20 ferromagnetic metals in our tests, given their measured structures and orders, it had the measured easy direction for 16 and the anisotropy constant within a factor of two for 10, but another order can reverse its sign. r²SCAN has no unique form for spins that can tilt. On 60 random magnets with small cells, in the DFT code but with smearing, older PAW data and coarser k-meshes, the spin–orbit part in its multicollinear form, which we trust less, differed from the projected form's by a median of 21%, and had the other sign for 6."}, "notes": ["The anisotropy field is 2K/M, the magnetic hardness is √(K/μ₀M²), and the bound on the energy product is for a coercivity as large as that field.", "The anisotropy is for 0 K, and includes the dipolar energy. We haven't tested the orbital moments against measurements.", "An element's sites are numbered as they come in the structure.", "The remaining notes are on the crystal's structure and ground state.", "r²SCAN can give a metal moments that are too large, or that the real one lacks, and can choose the wrong order."], "caution": "The crystal's structure or ground state is in some doubt; see the notes after the results.", "structure": {"cell": {"a": 9.02, "b": 5.489, "c": 9.532}, "sites": [["Ni", "2a", 0, 0, 0], ["Rh", "2a", 0, 0, 0.4987], ["Pd", "2b", 0.5, 0, 0.1652], ["Pd", "2b", 0.5, 0, 0.6652], ["Pd", "4c", 0.2471, 0, 0.8337], ["Pd", "4c", 0.2484, 0, 0.3332], ["Pd", "4d", 0, 0.2492, 0.2502], ["Pd", "4e", 0.5, 0.2494, 0.9157], ["Pd", "8f", 0.2435, 0.2493, 0.0811]], "relaxed_in": "r²SCAN", "starting_structure": "a calculated one from the Alexandria database"}, "values": {"anisotropy_constant_MJ_per_m3": 0.79, "anisotropy_energy_meV_per_magnetic_atom": 0.58, "easy_axis": "b", "hard_axis": "a", "direction_is_clear_of_the_k_point_error": true, "anisotropy_field_T": 4.9, "magnetic_hardness_parameter": 2.47, "bound_on_the_energy_product_kJ_per_m3": 32, "spin_magnetisation_T": 0.4, "orbital_moments_μB": {"spins along b": {"Ni": 0.085, "Rh": 0.107, "Pd1": 0.038, "Pd2": 0.057, "Pd3": 0.052, "Pd4": 0.049, "Pd5": 0.045, "Pd6": 0.057, "Pd7": 0.048}, "spins along c": {"Ni": 0.079, "Rh": 0.105, "Pd1": 0.037, "Pd2": 0.058, "Pd3": 0.05, "Pd4": 0.046, "Pd5": 0.051, "Pd6": 0.055, "Pd7": 0.048}}}, "ground_state": {"method": "r²SCAN", "program": "dft", "energy_above_hull_meV_per_atom": 34, "magnetic_order": "ferromagnetic"}, "notes_on_the_results": {"notes": ["Spin–orbit coupling is added to the collinear state by second variation. In r²SCAN the spin moments within atomic spheres are Ni 1.26, Rh 1.33, Pd1 0.40, Pd2 0.41, Pd3 0.41, Pd4 0.41, Pd5 0.43, Pd6 0.45, Pd7 0.43 μB. The magnetic atoms are taken to be those of Ni and Rh.", "The easiest direction is b. Spins along c cost 0.58 meV per magnetic atom more, and along a, the hardest, 0.67. The barrier between the first two is K = 0.79 MJ/m³, to within about 0.11 from the k-points and how they are summed.", "In meV per magnetic atom, the energy along c less that along b is made of +0.48 from spin–orbit coupling in second variation with smearing, +0.10 from removing the smearing and +0.00 from the dipolar fields between the atoms (without a sample's shape). Half the change in each element's spin–orbit energy is Ni −0.04, Rh +0.18, Pd +0.31. That splits what two elements cause together equally between them, and would add up to the first part if second order were exact.", "Orbital moments are means over a site's atoms, projected on orthogonalised (Löwdin) atomic orbitals, in second variation, and positive where parallel to the atom's spin.", "The dipolar part is summed over the spin density of the run without spin–orbit coupling. It leaves out each atom's field on itself, taking an atom to be all the points that lie nearest to it.", "In its projected form, r²SCAN sees the spin density only along the direction that is being tested, so a tilt of the spins away from that direction has no exchange field. Symmetry lets the spins cant when they lie along some of these directions. The projected form leaves out the energy of that canting, which can exceed the whole anisotropy, and reverse its sign.", "The finest k-mesh has 5,292 points. The directions' energies are summed on it by tetrahedra, which have no smearing but converge more slowly with the k-mesh. The density, the spin and orbital moments and the elements' shares have a Gaussian smearing of 0.1 eV. The PAW data and the cutoff, of 528 eV, are the defaults of the DFT code.", "The remaining notes are on the crystal's structure and ground state.", "The ground state leaves out spin–orbit coupling, which is strong on Rh, and can change or remove the moments, and with them the order and any gap."]}, "run_times": {"this_property": ["r²SCAN single point (16 atoms, 196 k-points, spin-polarised): 72 s on 8 vCPUs (Intel Xeon).", "NumPy and SciPy, dipolar sum over the spin density: 6 s on 8 vCPUs (Intel Xeon).", "r²SCAN single point with force-theorem magnetic anisotropy, continued from the converged state, 2 runs (16 atoms, 196 k-points, spin-polarised): 11 min (1,568-point k-mesh for the non-self-consistent bands) and 27 min (5,292-point k-mesh for the non-self-consistent bands) on 8 vCPUs (Intel Xeon).", "Together these used 5.3 vCPU-hours."]}}